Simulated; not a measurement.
{"formula": "Y5CoZn4", "space_group": "P4/mmm", "property": "orbital make-up of the electronic states", "method": {"name": "r²SCAN, with Löwdin's projections of the states", "program": "our DFT code", "known_error": "In our tests on 61 crystals, our DFT code and VASP agreed within 0.05 eV on a centre and 1 point on a share nine times in ten, but another choice of orbitals often changes a share by 10 to 60% of itself, and typically moves a centre by 0.1 eV, or by 0.3 for an early metal's d and 0.7 for a metal's p."}, "notes": ["Our DFT code projects the states on free atoms' orbitals, made orthogonal by Löwdin's method, and our own script averages over energy, so counts and shares are approximate.", "A shell's centre is the mean energy of the middle 80% of its filled states, over all its element's atoms, and its marks are the means around their 10% and 90% points. Its count includes its share of the bonds, so a formally empty shell has one too.", "In our tests against measurement (in arXiv:1505.05245 and arXiv:2007.11150), r²SCAN put the d states of Zn and Cd 1.6 to 3.2 eV too high.", "Energies are from the Fermi level, and states are counted down to −12 eV, or −17 for Y 4d and Zn 3d. A shell may have gaps between its marks, so its centre is a mean and needn't be a level. Weight in a distant band can pull a mark far out, and the centre too.", "Densities of states are of both spins, and are converged to about 5%, except beside narrow peaks and in dips. Those at the Fermi level are averaged over about 0.1 eV, so beside a steep edge they take in its tail.", "The rest of the states lies in shells that aren't named, such as most elements' outer s, or in no orbital, as between the atoms. Most metals' empty p shells aren't projected on, so their neighbours' counts and shares take in part of that weight.", "The d shell of Y is wide enough to take in part of the neighbours' states, so its weight in the filled states and at the Fermi level can be too high.", "The remaining notes are on the crystal's structure and ground state.", "r²SCAN can give a metal moments that are too large, or that the real one lacks, and can choose the wrong order."], "caution": "The crystal's structure or ground state is in some doubt; see the notes after the results.", "values": {"filled_shells": {"Y 4d": {"electrons_per_atom": 2.5, "centre_eV": -1.7, "lower_mark_eV": -4.4, "upper_mark_eV": -0.3}, "Co 3d": {"electrons_per_atom": 7.8, "centre_eV": -1.85, "lower_mark_eV": -2.9, "upper_mark_eV": -0.9}, "Zn 3d": {"electrons_per_atom": 9.9, "centre_eV": -7.19, "lower_mark_eV": -7.3, "upper_mark_eV": -7.1}}, "states_at_the_fermi_level_per_eV_per_atom": 0.74, "mean_states_per_eV_per_atom_in_ranges_from_the_fermi_level": {"−1.5 to 0 eV": 0.85, "−0.3 to 0 eV": 0.74, "0 to 0.3 eV": 0.76, "0 to 1.5 eV": 0.58}, "shares_at_the_fermi_level_percent": {"Y 4d": 71, "Co 3d": 3, "Zn 3d": 1, "the rest": 25}, "states_at_the_fermi_level_per_eV_per_atom_of_its_element": {"Y 4d": 1.05, "Co 3d": 0.21, "Zn 3d": 0.019}}, "structure": {"cell": {"a": 3.526, "c": 17.733}, "sites": [["Y", "1a", 0, 0, 0], ["Y", "2g", 0, 0, 0.2029], ["Y", "2g", 0, 0, 0.4079], ["Co", "1d", 0.5, 0.5, 0.5], ["Zn", "2h", 0.5, 0.5, 0.1015], ["Zn", "2h", 0.5, 0.5, 0.3046]], "relaxed_in": "r²SCAN", "starting_structure": "a calculated one from the Alexandria database"}, "ground_state": {"method": "r²SCAN", "program": "our DFT code", "energy_above_hull_meV_per_atom": 0, "magnetic_order": "antiferromagnetic", "kind_of_order_is_decided_in_this_method": false}, "notes_on_the_results": {"notes": ["Within 1.5 eV of the Fermi level the density of states, per eV and atom and averaged over about 0.1 eV, is highest (1.25) at −1.20 eV. It stays above half of that from −2.23 to +0.33 eV, which reaches beyond those 1.5 eV. Within 1.5 eV of the Fermi level it is lowest (0.40) at +0.70 eV.", "The remaining notes are on the crystal's structure and ground state.", "The magnetic order is undecided, since the lowest states are too close to rank with confidence."]}, "run_times": {"this_property": ["Our DFT code, r²SCAN single point with density of states (20 atoms, 300 k-points, 1,083-point k-mesh for the density of states, spin-polarised): 1.8 min on 16 vCPUs (AMD EPYC)."]}}